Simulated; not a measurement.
{"formula": "Cd4BeSe5", "space_group": "I-4", "property": "Seebeck coefficient against doping and temperature", "of": {"carriers": "holes"}, "method": {"name": "Boltzmann equation at a constant relaxation time, on r²SCAN's bands with spin–orbit coupling and without rVV10", "program": "The DFT code and BoltzTraP2 26.3.1"}, "notes": ["BoltzTraP2 interpolated the bands from 148 k-points that symmetry leaves distinct, and misses further points near the edges by about 1 meV.", "Each mass is that of one parabolic band with as many holes and the same conductivity or Seebeck coefficient.", "The values without an axis are for grains of all orientations side by side.", "While one sign of carrier conducts, the coefficient depends on how the relaxation time changes with energy, and not on its length. The second set of values has scattering in proportion to the density of states, which in doped crystals missed measurements by more, nearly always falling short, and sometimes had the wrong sign.", "The highest power factor is sought among the dopings of 10¹⁷ to 10²¹ per cm³ that give the coefficient the carriers' own sign, and leave the Fermi level within 0.5 eV of the gap.", "Doping only moves the Fermi level in the static crystal's bands, which is crude at 10²¹ per cm³. Phonon drag and polarons are left out, and whether the crystal can be so doped or so heated isn't calculated.", "The remaining notes are on the crystal's structure and ground state.", "The gap in r²SCAN+rVV10 is typically 20 to 30% too narrow, by our tests."], "caution": "Some of these results are doubtful; see the notes after them.", "values": {"net_doping_per_cm3": [1e+18, 1e+19, 1e+20, 1e+21], "seebeck_coefficient_microvolt_per_K": {"300 K": [518, 323, 147, 49], "600 K": [623, 425, 236, 94], "900 K": [686, 488, 295, 129]}, "seebeck_coefficient_with_scattering_by_density_of_states_microvolt_per_K": {"300 K": [443, 252, 94, 14], "600 K": [548, 351, 166, 35], "900 K": [600, 410, 218, 60]}, "seebeck_coefficient_by_axis_microvolt_per_K": {"a": {"300 K": [518, 323, 148, 50], "600 K": [623, 426, 236, 94], "900 K": [686, 489, 295, 129]}, "c": {"300 K": [519, 323, 146, 48], "600 K": [622, 424, 235, 93], "900 K": [685, 487, 294, 128]}}, "conductivity_over_relaxation_time_1e18_per_ohm_m_s": {"300 K": [0.034, 0.34, 3.3, 26], "600 K": [0.031, 0.31, 3.0, 25], "900 K": [0.027, 0.27, 2.7, 22]}, "conductivity_over_relaxation_time_by_axis_1e18_per_ohm_m_s": {"a": {"300 K": [0.035, 0.35, 3.3, 26], "600 K": [0.031, 0.31, 3.0, 25], "900 K": [0.028, 0.28, 2.7, 23]}, "c": {"300 K": [0.033, 0.33, 3.2, 24], "600 K": [0.03, 0.29, 2.9, 23], "900 K": [0.026, 0.26, 2.5, 21]}}, "undoped_seebeck_coefficient_microvolt_per_K": {"900 K": -576}, "undoped_seebeck_coefficient_with_scattering_by_density_of_states_microvolt_per_K": {"900 K": -779}, "undoped_seebeck_coefficient_by_axis_microvolt_per_K": {"a": {"900 K": -570}, "c": {"900 K": -588}}, "undoped_conductivity_over_relaxation_time_1e18_per_ohm_m_s": {"900 K": 0.00087}, "undoped_conductivity_over_relaxation_time_by_axis_1e18_per_ohm_m_s": {"a": {"900 K": 0.00087}, "c": {"900 K": 0.00087}}, "undoped_carriers_of_each_sign_per_cm3": {"900 K": 4400000000000000.0}, "fermi_level_below_the_valence_band_top_eV": {"300 K": [-0.08, -0.02, 0.06, 0.24], "600 K": [-0.23, -0.11, 0.02, 0.23], "900 K": [-0.41, -0.23, -0.05, 0.2]}, "conductivity_mass_in_electron_masses": {"300 K": [0.82, 0.83, 0.86, 1.1], "600 K": [0.92, 0.92, 0.95, 1.1], "900 K": [1.0, 1.0, 1.1, 1.3]}, "seebeck_mass_in_electron_masses": {"300 K": [1.2, 1.2, 1.3, 1.6], "600 K": [1.4, 1.4, 1.4, 1.7], "900 K": [1.5, 1.5, 1.5, 1.7]}, "highest_power_factor_over_relaxation_time_1e10_W_per_m_K2_s": {"300 K": 7.2, "600 K": 22, "900 K": 38}, "doping_at_that_power_factor_per_cm3": {"300 K": 2e+20, "600 K": 6e+20, "900 K": 8e+20}, "seebeck_coefficient_at_that_power_factor_microvolt_per_K": {"300 K": 119, "600 K": 120, "900 K": 143}, "gap_of_these_bands_eV": 1.41}, "structure": {"cell": {"a": 9.291, "c": 5.929}, "sites": [["Cd", "8g", 0.1036, 0.2903, 0.4995], ["Be", "2a", 0, 0, 0], ["Se", "2c", 0, 0.5, 0.25], ["Se", "8g", 0.085, 0.8198, 0.7844]], "relaxed_in": "r²SCAN+rVV10", "starting_structure": "a calculated one, made by putting other elements into a structure from the Materials Project or the Crystallography Open Database and relaxing it with the learned potential PET-OMat"}, "ground_state": {"method": "r²SCAN+rVV10", "program": "dft", "energy_above_hull_meV_per_atom": 15, "magnetic_order": "none"}, "notes_on_the_results": {"notes": ["The bands have a gap of 1.41 eV, against a gap of 1.53 eV without spin–orbit coupling.", "Within 0.3 eV of their top, the valence bands have maxima at Γ (one valley) and at Γ (one valley, 0.02 eV lower).", "The undoped values hang on the gap, and the coefficient above all on the assumption that electrons and holes have the same relaxation time. At 900 K they hold only for a perfect crystal, since a real one's defects can outnumber so few carriers. At 900 K the coefficient can be tens of μV/K off, since the sums count no state over 18 kT from the Fermi level. At 300 and 600 K the gap is too wide for the sums to give them."], "on_the_method": {"known_error": "In our only tests with gaps over 1 eV in r²SCAN, on three oxides and TiCoSb, whose gaps reach 2.2 eV, it fell short of all 14 measured coefficients, typically by a third."}}, "run_times": {"this_property": ["r²SCAN single point, 2 runs (10 atoms): 8 s (32 k-points) and 23 s (160 k-points) on 4 vCPUs (AMD EPYC).", "r²SCAN single point with band energies, 2 runs (10 atoms, 32 k-points): 9 s (bands at 3 k-points) and 19 s (bands at 42 k-points) on 4 vCPUs (AMD EPYC).", "r²SCAN+SOC single point with band energies, 4 runs (10 atoms, 32 k-points): from 22 s (bands at 15 k-points) to 44 s (bands at 62 k-points) on 16 vCPUs (AMD EPYC), summing to 2.3 min.", "BoltzTraP2, band interpolation and Boltzmann transport (10 atoms, 12 bands, 148 irreducible k-points): 10 s on 4 vCPUs (AMD EPYC).", "BoltzTraP2, band interpolation and search for valleys (10 atoms, 12 bands, 148 irreducible k-points): 7 s on 4 vCPUs (AMD EPYC).", "Together these used 42 vCPU-minutes."]}}